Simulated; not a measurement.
{"formula": "NiPt2", "space_group": "Pnma", "property": "Bader charges", "method": {"name": "r²SCAN, with Bader's analysis of the density", "program": "our DFT code", "known_error": "In our tests on over 100 crystals, our DFT code's and VASP's mean charges of an element differed by 0.01 e in the median, and by about 0.3 e at most, in perchlorates, where our DFT code's match a calculation with all the electrons."}, "notes": ["Sites are numbered by element in the order of the structure's list, and are given only where an element's atoms differ by 0.05 e or more.", "A Bader charge is not an oxidation state: in a salt it's usually smaller, and in an alloy it also counts how the atoms share the space.", "Our own script averages the atoms' charges, and gives any maximum of the density on a bond between two like atoms of a non-metal or metalloid to those atoms.", "Electrons between the atoms, as in an electride, count as an atom's unless the density has a maximum there.", "The values leave out spin–orbit coupling.", "The remaining notes are on the crystal's structure and ground state.", "r²SCAN can give a metal moments that are too large, or that the real one lacks, and can choose the wrong order."], "caution": "The crystal's structure or ground state is in some doubt; see the notes after the results.", "structure": {"cell": {"a": 7.712, "b": 2.738, "c": 8.046}, "sites": [["Ni", "4c", 0.1322, 0.25, 0.0872], ["Pt", "4c", 0.1109, 0.25, 0.7677], ["Pt", "4c", 0.1318, 0.25, 0.4204]], "relaxed_in": "r²SCAN", "starting_structure": "a calculated one from the Alexandria database"}, "values": {"mean_charges_e": {"Ni": 0.5, "Pt": -0.25}, "charges_of_unlike_sites_e": {"Pt1": -0.29, "Pt2": -0.21}, "mean_basin_volumes_Å3": {"Ni": 10.4, "Pt": 16.0}}, "ground_state": {"method": "r²SCAN", "program": "our DFT code", "energy_above_hull_meV_per_atom": 24, "magnetic_order": "ferromagnetic"}, "notes_on_the_results": {"notes": ["The remaining notes are on the crystal's structure and ground state.", "The crystal lies 24 meV per atom above another structure of this formula, one from Alexandria in space group I4/mmm."]}, "run_times": {"this_property": ["Our DFT code, r²SCAN single point with Bader charges (12 atoms, 550 k-points, spin-polarised): 1.7 min on 16 vCPUs (Intel Xeon)."]}}